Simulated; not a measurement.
{"formula": "Sr2Zn17", "space_group": "R-3m", "property": "plasma frequency and Fermi velocity", "method": {"name": "r²SCAN", "program": "The DFT code and BoltzTraP2 26.3.1", "known_error": "In our tests on 28 metals, its plasma frequencies missed the measured ones by 13% in the median and were mostly too high, most of all in the magnets Fe and FeSn, at 1.7 and 2.6 times the measured."}, "notes": ["BoltzTraP2 interpolated the bands from 1353 irreducible k-points. The sums over the Fermi surface are at 300 K, without spin–orbit coupling. The plasma frequency is Drude's, unscreened. All electrons are taken to have one mean free path λ, which isn't calculated. Correlations that make electrons heavier are left out."], "structure": {"cell": {"a": 9.068, "c": 13.224}, "sites": [["Sr", "6c", 0, 0, 0.3397], ["Zn", "6c", 0, 0, 0.0982], ["Zn", "9d", 0.5, 0, 0.5], ["Zn", "18f", 0.2887, 0, 0], ["Zn", "18h", 0.1657, 0.8343, 0.4896]], "relaxed_in": "r²SCAN", "starting_structure": "a calculated one from the Alexandria database"}, "values": {"plasma_frequency_eV": 4.34, "rms_fermi_velocity_1e5_m_per_s": 6.11, "resistivity_times_mean_free_path_1e-16_ohm_m2": 17.3, "lowest_plasma_frequency_eV": 4.31, "highest_plasma_frequency_eV": 4.41, "resistivity_times_mean_free_path_along_best_axis_1e-16_ohm_m2": 16.5, "resistivity_times_mean_free_path_along_worst_axis_1e-16_ohm_m2": 17.7}, "ground_state": {"method": "r²SCAN", "program": "dft", "energy_above_hull_meV_per_atom": 42, "magnetic_order": "none"}, "notes_on_the_results": {"notes": ["The plasma frequency is 4.31 eV in the ab plane and 4.41 along c, with a root mean square of 4.34. On their own k-mesh, these sums have 0.32 states per eV and atom at the Fermi level.", "The resistivity times λ is 17.7 × 10⁻¹⁶ Ω m² in the ab plane and 16.5 along c, with a harmonic mean of 17.3."]}, "run_times": {"this_property": ["r²SCAN single point with band energies, 9 runs (19 atoms, 175 k-points): from 7 s (bands at 35 k-points) to 3.5 min (bands at 1,353 k-points) on 16 vCPUs, summing to 9.5 min.", "BoltzTraP2, band interpolation and Boltzmann transport, 5 runs (19 atoms, 6 bands): from 4 s (35 irreducible k-points) to 16 s (1,353 irreducible k-points) on 4 vCPUs (AMD EPYC), summing to 37 s.", "Together these used 2.6 vCPU-hours."]}}